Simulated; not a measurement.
{"formula": "La2YZrAs4", "space_group": "P2/m", "property": "orbital make-up of the electronic states", "method": {"name": "r²SCAN+rVV10, with Löwdin's projections of the states", "program": "our DFT code", "known_error": "In our tests on 61 crystals, our DFT code and VASP agreed within 0.05 eV on a centre and 1 point on a share nine times in ten, but another choice of orbitals often changes a share by 10 to 60% of itself, and typically moves a centre by 0.1 eV, or by 0.3 for an early metal's d and 0.7 for a metal's p."}, "notes": ["Our DFT code projects the states on free atoms' orbitals, made orthogonal by Löwdin's method, and our own script averages over energy, so counts and shares are approximate.", "A shell's centre is the mean energy of the middle 80% of its filled states, over all its element's atoms, and its marks are the means around their 10% and 90% points. Its count includes its share of the bonds, so a formally empty shell has one too.", "Energies are from the Fermi level, and states are counted down to −12 eV, or −17 for La 5d, Y 4d, Zr 4d, As 4s and As 4p. A shell may have gaps between its marks, so its centre is a mean and needn't be a level. Weight in a distant band can pull a mark far out, and the centre too.", "Densities of states are of both spins, and are converged to about 5%, except beside narrow peaks and in dips. Those at the Fermi level are averaged over about 0.1 eV, so beside a steep edge they take in its tail.", "The rest of the states lies in shells that aren't named, such as most elements' outer s, or in no orbital, as between the atoms. Most metals' empty p shells aren't projected on, so their neighbours' counts and shares take in part of that weight.", "The d shells of La and Y are wide enough to take in part of the neighbours' states, so their weight in the filled states and at the Fermi level can be too high.", "The f shell of La is empty in the free atom, so its count is mixed in from other states, and its weight in the filled states and at the Fermi level depends much on the projection."], "structure": {"cell": {"a": 7.182, "b": 4.137, "c": 7.228, "beta": 109.16}, "sites": [["La", "1a", 0, 0, 0], ["La", "1e", 0.5, 0.5, 0], ["Y", "1f", 0, 0.5, 0.5], ["Zr", "1g", 0.5, 0, 0.5], ["As", "2m", 0.2517, 0, 0.7294], ["As", "2n", 0.266, 0.5, 0.2751]], "relaxed_in": "r²SCAN+rVV10", "starting_structure": "a calculated one from the Alexandria database"}, "values": {"filled_shells": {"La 5d": {"electrons_per_atom": 2.0, "centre_eV": null, "lower_mark_eV": null, "upper_mark_eV": -1.1}, "La 4f": {"electrons_per_atom": 0.2, "centre_eV": -2.02, "lower_mark_eV": -5.3, "upper_mark_eV": -0.5}, "Y 4d": {"electrons_per_atom": 2.0, "centre_eV": null, "lower_mark_eV": null, "upper_mark_eV": -1.4}, "Zr 4d": {"electrons_per_atom": 2.8, "centre_eV": -2.86, "lower_mark_eV": null, "upper_mark_eV": -1.0}, "As 4s": {"electrons_per_atom": 1.5, "centre_eV": -10.73, "lower_mark_eV": -11.2, "upper_mark_eV": -10.1}, "As 4p": {"electrons_per_atom": 3.8, "centre_eV": -2.76, "lower_mark_eV": -4.1, "upper_mark_eV": -1.6}}, "states_at_the_fermi_level_per_eV_per_atom": 0.25, "mean_states_per_eV_per_atom_in_ranges_from_the_fermi_level": {"−1.5 to 0 eV": 0.18, "−0.3 to 0 eV": 0.21, "0 to 0.3 eV": 0.35, "0 to 1.5 eV": 0.5}, "shares_at_the_fermi_level_percent": {"Zr 4d": 32, "La 5d": 30, "As 4p": 17, "Y 4d": 11, "La 4f": 7, "the rest": 4}, "states_at_the_fermi_level_per_eV_per_atom_of_its_element": {"La 5d": 0.29, "La 4f": 0.066, "Y 4d": 0.22, "Zr 4d": 0.62, "As 4s": 0.002, "As 4p": 0.081}}, "ground_state": {"method": "r²SCAN+rVV10", "program": "our DFT code", "energy_above_hull_meV_per_atom": 23, "magnetic_order": "none"}, "notes_on_the_results": {"notes": ["Part of La 5d lies far down, among the s bands, which pull its lower mark down to −9.1 eV, and can pull its centre too, which comes out at −3.10 eV, so neither is given as a value.", "Part of Y 4d lies far down, among the s bands, which pull its lower mark down to −9.3 eV, and can pull its centre too, which comes out at −3.14 eV, so neither is given as a value.", "Part of Zr 4d lies far down, among the s bands, which pull its lower mark down to −7.0 eV, so that isn't given as a value.", "Within 1.5 eV of the Fermi level the density of states, per eV and atom and averaged over about 0.1 eV, is highest (0.82) at the upper end of that range. Within 1.5 eV of the Fermi level it is lowest (0.089) at −0.85 eV."]}, "run_times": {"this_property": ["Our DFT code, r²SCAN+rVV10 single point with density of states (8 atoms, 270 k-points, 1,600-point k-mesh for the density of states): 39 s on 16 vCPUs (AMD EPYC)."]}}